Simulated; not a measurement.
{"formula": "CdTe", "space_group": "P6_3mc", "property": "orbital make-up of the electronic states", "method": {"name": "r²SCAN+rVV10, with Löwdin's projections of the states", "program": "our DFT code", "known_error": "In our tests on 61 crystals, our DFT code and VASP agreed within 0.05 eV on a centre and 1 point on a share nine times in ten, but another choice of orbitals often changes a share by 10 to 60% of itself, and typically moves a centre by 0.1 eV, or by 0.3 for an early metal's d and 0.7 for a metal's p."}, "notes": ["Our DFT code projects the states on free atoms' orbitals, made orthogonal by Löwdin's method, and our own script averages over energy, so counts and shares are approximate.", "A shell's centre is the mean energy of the middle 80% of its filled states, over all its element's atoms, and its marks are the means around their 10% and 90% points. Its count includes its share of the bonds, so a formally empty shell has one too.", "In our tests against measurement (in arXiv:1505.05245 and arXiv:2007.11150), r²SCAN put the d states of Zn and Cd 1.6 to 3.2 eV too high.", "Energies are from the valence-band top, and states are counted down to −17 eV. A shell may have gaps between its marks, so its centre is a mean and needn't be a level. Weight in a distant band can pull a mark far out, and the centre too.", "The shares of the highest filled and the lowest empty state are means over any states that are degenerate with them. Those within 0.3 eV can differ, since a flatter band nearby can outweigh that state.", "These states are calculated without spin–orbit coupling, which would split Te 5p.", "The remaining notes are on the crystal's structure and ground state.", "The gap in r²SCAN+rVV10 is typically 20 to 30% too narrow, by our tests.", "With spin–orbit coupling a gap in r²SCAN+rVV10 is usually too narrow, so it needn't be nearer the real one than the gap without."], "caution": "Some of these results are doubtful; see the notes after them.", "structure": {"cell": {"a": 4.605, "c": 7.55}, "sites": [["Cd", "2b", "1/3", "2/3", 0], ["Te", "2b", "1/3", "2/3", 0.3742]], "relaxed_in": "r²SCAN+rVV10", "starting_structure": "a calculated one from the Materials Project"}, "values": {"filled_shells": {"Cd 4d": {"electrons_per_atom": 10.0, "centre_eV": -8.33, "lower_mark_eV": -8.5, "upper_mark_eV": -7.9}, "Te 5s": {"electrons_per_atom": 1.9, "centre_eV": -10.78, "lower_mark_eV": -11.2, "upper_mark_eV": -7.4}, "Te 5p": {"electrons_per_atom": 5.1, "centre_eV": -2.0, "lower_mark_eV": -4.3, "upper_mark_eV": -0.7}}, "shares_within_0.3_eV_of_the_valence_band_top_percent": {"Te 5p": 93, "Cd 4d": 4, "the rest": 2}, "shares_within_0.3_eV_of_the_conduction_band_bottom_percent": {"Te 5s": 25, "Te 5p": 9, "the rest": 66}, "shares_of_the_highest_filled_state_percent": {"Te 5p": 94, "Cd 4d": 4, "the rest": 1}, "shares_of_the_lowest_empty_state_percent": {"Te 5s": 29, "the rest": 71}}, "ground_state": {"method": "r²SCAN+rVV10", "program": "our DFT code", "energy_above_hull_meV_per_atom": 0, "magnetic_order": "none"}, "notes_on_the_results": {"notes": ["At the conduction-band bottom the band is so light that few k-points lie near it, so the shares within 0.3 eV of it may be off by 10 points.", "The rest of the states lies in shells that aren't named, such as most elements' outer s, or in no orbital, as between the atoms. At the conduction-band bottom it is so large that the named shells are a poor description. Most metals' empty p shells aren't projected on, so their neighbours' counts and shares take in part of that weight."]}, "run_times": {"this_property": ["Our DFT code, r²SCAN+rVV10 single point with density of states (4 atoms, 196 k-points, 1,568-point k-mesh for the density of states): 46 s on 4 vCPUs (Intel Xeon)."]}}